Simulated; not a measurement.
{"formula": "WO3", "space_group": "P2_1/c", "property": "a dopant's or impurity's charge states, levels and formation energy", "of": {"defect": "interstitial F"}, "series": ["Guests between the atoms in WO3 (P2_1/c)", "F between the atoms in different crystals"], "results": {"r²SCAN": {"method": {"name": "r²SCAN supercell at one k-point, searched from several starting structures in PBEsol, with more supplied afterwards, corrected for its size, and set against HSE06's band edges, with the energies of the states that are stable or nearly so from a larger supercell of 160 atoms", "program": "VASP 6.6.1 for the supercells and the alignment of the band edges, and our DFT code for the host's permittivities, gap in HSE06 and competing phases, with our own scripts for the search, the relaxations and the size correction", "known_error": "As it's run here, against 10 measured levels of interstitials (all in Si or Ge), this method was 0.08 eV off on average, or 7% of the gap (18% at worst), where guessing mid-gap is 27% off. Any that it didn't find in the gap (2) count as at its edge. That passed our mark. The tests of the method as it's run here weren't blind: the calculation, and our rules for which values count, were refined after results on those cases had been seen, though nothing was fitted to them. Formation energies were checked only for 8 interstitial 3d metals in Si, and were 0.43 eV (16%) from measured ones on average, and mostly too low.", "formation_energies": "They are VASP's, all lowered by 0.03 eV, which is our DFT code's difference from it on single points at a charge of +1, each with its own elements. That is because VASP's PAW files here are lighter."}, "values": {"host_band_gap_in_HSE06_eV": 3.1, "stable_charges": [3, 1, -1], "transition_levels": [{"charges": "+3/+1", "above_valence_band_eV": 1.39, "below_conduction_band_eV": 1.71}, {"charges": "+1/-1", "above_valence_band_eV": 1.91, "below_conduction_band_eV": 1.2}], "formation_energy_with_fermi_level_at_valence_band_top_eV": {"+3": -2.49, "+2": -0.95, "+1": 0.29, "0": 2.96, "-1": 4.11}, "formation_energy_with_fermi_level_in_mid_gap_eV": 1.85, "growth_for_these_energies": {"favours_the_defect": "most", "chemical_potentials_from_elements_at_0_K_eV": {"F": -2.48}, "in_equilibrium_with": ["O₂ gas at 1000 K and 1 bar", "solid WO₂F₂ from the Materials Project"]}}, "bader_charges": {"method": "Bader's partition of r²SCAN's density in our DFT code, on VASP's structures and spins, in units of e. They are usually much smaller than formal charges.", "by_the_cell's_charge": {"+3": {"guest": -0.72, "nearest_neighbours": [{"element": "W", "count": 2, "mean_charge": 3.19, "in_the_perfect_crystal": 3.18}]}, "+1": {"guest": -0.7, "nearest_neighbours": [{"element": "W", "count": 2, "mean_charge": 3.18, "in_the_perfect_crystal": 3.18}, {"element": "O", "count": 1, "mean_charge": -0.44, "in_the_perfect_crystal": -1.02}]}, "−1": {"guest": -0.66, "nearest_neighbours": [{"element": "W", "count": 1, "mean_charge": 3.2, "in_the_perfect_crystal": 3.18}, {"element": "O", "count": 1, "mean_charge": -1.06, "in_the_perfect_crystal": -1.08}]}}}, "second_code": {"method": "Our DFT code repeated the stable states in r²SCAN as single points on VASP's structures and spins, with its own PAW files and its own energies of the elements. It then searched each for a lower electronic state, with the spin free and the atoms held. The structures, the band edges, any change in a larger supercell and any hydrogen-like estimate are taken from the first calculation, so those aren't checked.", "levels_above_valence_band": {"(+3/+1)": {"VASP_eV": 1.39, "dft_eV": 1.4, "difference_as_percent_of_the_gap": 0.2}, "(+1/−1)": {"VASP_eV": 1.91, "dft_eV": 1.91, "difference_as_percent_of_the_gap": 0.1}}, "formation_energy_from_the_elements_in_mid_gap": {"VASP_eV": -0.6, "dft_eV": -0.63, "difference_as_percent": -4.1}, "search_by_charge": {"+3": "It found no state more than 0.05 eV lower.", "+1": "It found no state more than 0.05 eV lower.", "−1": "It found no state more than 0.05 eV lower."}}}, "HSE06": {"method": {"name": "HSE06 supercell at one k-point, with the atoms relaxed from where r²SCAN left them after a search in PBEsol, and from the structures that were supplied afterwards, and corrected for its size, with r²SCAN's changes of energy in a larger supercell of 160 atoms", "program": "Our DFT code, after the semilocal runs in VASP 6.6.1, with our own scripts for the search, the relaxations and the size correction", "known_error": "As it's run here, against 9 measured levels of interstitials (all in Si or Ge), this method was 0.13 eV off on average, or 12% of the gap (28% at worst), where guessing mid-gap is 26% off. Any that it didn't find in the gap (2) count as at its edge. That missed our pass mark, since it lacked over a fifth of the levels. It gave no value for 1 more. The tests of the method as it's run here weren't blind: the calculation, and our rules for which values count, were refined after results on those cases had been seen, though nothing was fitted to them."}, "values": {"host_band_gap_eV": 3.17, "stable_charges": [3, 1, -1], "transition_levels": [{"charges": "+3/+1", "above_valence_band_eV": 1.49, "below_conduction_band_eV": 1.67}, {"charges": "+1/-1", "above_valence_band_eV": 1.94, "below_conduction_band_eV": 1.22}]}}, "DD-RSH-CAM": {"method": {"name": "DD-RSH-CAM supercell at one k-point, with the atoms relaxed from where r²SCAN left them after a search in PBEsol, and from the structures that were supplied afterwards, and corrected for its size, with r²SCAN's changes of energy in a larger supercell of 160 atoms", "program": "Our DFT code, after the semilocal runs in VASP 6.6.1, with our own scripts for the search, the relaxations and the size correction", "known_error": "As it's run here, against 9 measured levels of interstitials (all in Si or Ge), this method was 0.23 eV off on average, or 20% of the gap (54% at worst), and mostly too high, where guessing mid-gap is 26% off. Any that it didn't find in the gap (2) count as at its edge. That missed our pass mark, since it lacked over a fifth of the levels. It gave no value for 1 more. The tests of the method as it's run here weren't blind: the calculation, and our rules for which values count, were refined after results on those cases had been seen, though nothing was fitted to them."}, "values": {"host_band_gap_eV": 3.86, "stable_charges": [3, 1, -1], "further_charges_may_be_stable": true, "transition_levels": [{"charges": "+3/+1", "above_valence_band_eV": 2.07, "below_conduction_band_eV": 1.79}, {"charges": "+1/-1", "above_valence_band_eV": 2.51, "below_conduction_band_eV": 1.35}]}}}, "agreement": "The functionals r²SCAN, HSE06 and DD-RSH-CAM agree that this defect can turn positive (a donor level) or negative (an acceptor level), and that it is stable at a charge of +3, +1 and −1. A level counts here however deep it is, and needn't dope the crystal. Further charges may be stable in DD-RSH-CAM. Of the levels that can be compared, (+3/+1) differs most: r²SCAN, HSE06 and DD-RSH-CAM put it 45%, 47% and 54% of the way up their gaps, and differ by 9% of the gap. These results aren't independent: they share the structures that were supplied, the hybrids otherwise start from r²SCAN's structures and spins, or from each other's, and try no other charge, and r²SCAN takes HSE06's band edges.", "formation_energy_from_the_elements_in_mid_gap": {"about": "The guest comes from its element at 0 K, and any atom that it replaces returns to its own, so no compound limits their chemical potentials. The Fermi level is in the middle of HSE06's gap, and each method has its own lowest charge there. The elements have r²SCAN's structures and magnetic orders in each method, but for weak moments and moves worth under 0.05 eV, and any change that r²SCAN found in a larger supercell is added in each. Unless it's noted otherwise, the r²SCAN and rev-vdW-DF2 values are VASP's, shifted by our DFT code's difference from it on single points in r²SCAN. The HSE06 value comes from the same code and supercells as its levels, with no dispersion forces. The rev-vdW-DF2 value comes from single points in VASP on r²SCAN's structures and spins, at each charge within 0.5 eV of the lowest in r²SCAN. HSE06's and rev-vdW-DF2's formation energies haven't been checked against measurements.", "r²SCAN": {"program": "VASP, shifted towards our DFT code", "charge": 1, "energy_eV": -0.63}, "HSE06": {"program": "our DFT code", "charge": 1, "energy_eV": -0.41, "by_charge_with_fermi_level_at_valence_band_top_eV": {"+3": -4.98, "+1": -2.0, "−1": 1.89}}, "rev-vdW-DF2": {"program": "VASP, shifted towards our DFT code", "charge": 1, "energy_eV": -0.73}, "agreement": {"on_the_sign": "they agree", "spread_eV": 0.32, "spread_as_percent_of_the_mean_size": 54}}, "explaining_quantities": {"about": "These are for the first supercell, and the charges that came out stable, except those whose energy is only an estimate. Each functional relaxes from the last one's structure, and stops once it's predicted to gain under 8 meV more (16 in r²SCAN, after its first step), so distances may be a few hundredths of an Å off its own minimum, or still the last one's. One k-point can split bonds that should be equal, by as much as 6% for a soft centre in a narrow gap, and so a splitting of that size doesn't show a real distortion. A guest's move off its site may be false too. Orbitals are Kohn–Sham ones at the supercell's one k-point, which misses the band edges, and count from that functional's own valence-band top with no correction for the cell's charge, so they aren't transition levels. The nearest atoms needn't all be bonded.", "host_band_edges_on_r²SCAN's_structure_with_the_mean_potentials_aligned": {"r²SCAN": {"valence_band_top_eV": 0.0, "conduction_band_bottom_eV": 2.1}, "HSE06": {"valence_band_top_eV": -0.67, "conduction_band_bottom_eV": 2.43}}, "host_static_permittivity_in_r²SCAN_principal_values": [10.3, 37.6, 60.6], "r²SCAN": {"moments_and_shares": "within VASP's atomic spheres", "by_charge": {"+3": {"nearest_atoms_Å": {"W": [2.06, 2.09], "O": [2.59, 2.59]}, "largest_move_of_a_host_atom_Å": 2.4, "the_cell's_moment_μB": 0, "highest_filled_orbital": {"eV": 0.26, "percent_on_the_guest": 0}, "lowest_empty_orbital": {"eV": 2.13, "percent_on_the_guest": 0}}, "+1": {"nearest_atoms_Å": {"W": [1.99, 2.3], "O": [2.31, 2.53]}, "largest_move_of_a_host_atom_Å": 1.87, "the_cell's_moment_μB": 0, "highest_filled_orbital": {"eV": 0.26, "percent_on_the_guest": 0}, "lowest_empty_orbital": {"eV": 2.54, "percent_on_the_guest": 0}}, "-1": {"nearest_atoms_Å": {"W": [1.94], "O": [2.29, 2.37, 2.4]}, "largest_move_of_a_host_atom_Å": 0.55, "the_cell's_moment_μB": 0, "highest_filled_orbital": {"eV": 0.07, "percent_on_the_guest": 10}, "lowest_empty_orbital": {"eV": 2.49, "percent_on_the_guest": 0}}}}, "HSE06": {"moments_and_shares": "Hirshfeld's and Voronoi's, in our DFT code", "by_charge": {"+3": {"nearest_atoms_Å": {"W": [2.07, 2.07], "O": [2.54, 2.58]}, "largest_move_of_a_host_atom_Å": 2.32, "the_cell's_moment_μB": 0, "highest_filled_orbital": {"eV": 0.33, "percent_on_the_guest": 0}, "lowest_empty_orbital": {"eV": 3.2, "percent_on_the_guest": 1}}, "+1": {"nearest_atoms_Å": {"W": [1.97, 2.3], "O": [2.29, 2.5]}, "largest_move_of_a_host_atom_Å": 1.84, "the_cell's_moment_μB": 0, "highest_filled_orbital": {"eV": 0.04, "percent_on_the_guest": 0}, "lowest_empty_orbital": {"eV": 3.62, "percent_on_the_guest": 0}}, "-1": {"nearest_atoms_Å": {"W": [1.93], "O": [2.28, 2.35, 2.38]}, "largest_move_of_a_host_atom_Å": 0.51, "the_cell's_moment_μB": 0, "highest_filled_orbital": {"eV": 0.02, "percent_on_the_guest": 3}, "lowest_empty_orbital": {"eV": 3.51, "percent_on_the_guest": 0}}}}, "DD-RSH-CAM": {"moments_and_shares": "Hirshfeld's and Voronoi's, in our DFT code", "by_charge": {"+3": {"nearest_atoms_Å": {"W": [2.05, 2.05], "O": [2.5, 2.55]}, "largest_move_of_a_host_atom_Å": 2.24, "the_cell's_moment_μB": 0, "highest_filled_orbital": {"eV": 0.33, "percent_on_the_guest": 0}, "lowest_empty_orbital": {"eV": 3.94, "percent_on_the_guest": 1}}, "+1": {"nearest_atoms_Å": {"W": [1.97, 2.27], "O": [2.27, 2.47]}, "largest_move_of_a_host_atom_Å": 1.82, "the_cell's_moment_μB": 0, "highest_filled_orbital": {"eV": -0.02, "percent_on_the_guest": 0}, "lowest_empty_orbital": {"eV": 4.39, "percent_on_the_guest": 0}}, "-1": {"nearest_atoms_Å": {"W": [1.91], "O": [2.3, 2.32, 2.33]}, "largest_move_of_a_host_atom_Å": 0.45, "the_cell's_moment_μB": 0, "highest_filled_orbital": {"eV": -0.05, "percent_on_the_guest": 1}, "lowest_empty_orbital": {"eV": 4.21, "percent_on_the_guest": 0}}}}}, "structure": {"host": {"relaxed_in": "r²SCAN", "relaxed_by": "our DFT code", "cell": {"a": 5.285, "b": 5.195, "c": 7.74, "beta": 91.36}, "sites": [["W", "4e", 0.2458, 0.2352, 0.2141], ["O", "4e", 0.0393, 0.5369, 0.2825], ["O", "4e", 0.2482, 0.1853, 0.494], ["O", "4e", 0.469, 0.5314, 0.7175]], "starting_structure": "a calculated one from the Materials Project"}, "defect_in_r²SCAN": {"supercell_vectors_Å": [[0.0, -10.39, 0.0], [10.571, 0.0, 0.012], [5.093, -5.195, 7.743]], "the_16_nearest_atoms_from_the_guest_by_charge_Å": {"+3": [["W", 1.75, 1.09, 0.05], ["W", -1.16, -1.68, 0.42], ["O", 2.43, -0.86, 0.18], ["O", 1.63, -1.63, 1.18], ["O", 0.64, 2.51, 0.34], ["O", -2.57, -0.61, 0.01], ["O", -0.82, -1.95, -1.59], ["O", 0.82, -2.5, 0.44], ["O", 1.55, 0.77, 2.09], ["O", 1.81, 1.12, -1.69], ["O", -1.01, -1.39, 2.14], ["O", -2.06, 1.97, 0.38], ["O", 0.68, -0.59, -3.43], ["W", -1.04, 3.44, 0.46], ["W", -0.74, -1.68, -3.35], ["O", -2.0, -3.25, 0.46]], "+1": [["W", 0.39, -0.62, -1.85], ["W", 0.33, -0.5, 2.22], ["O", 1.89, -1.1, -0.74], ["O", -1.08, 0.51, -2.23], ["O", -0.84, 0.89, 2.24], ["O", -1.17, -1.68, 1.66], ["O", -0.6, -2.08, -1.71], ["O", 1.84, 0.49, 2.06], ["O", -2.25, 1.7, -0.08], ["O", 1.51, 1.01, -2.25], ["O", 1.39, -2.1, 1.64], ["O", 2.2, -1.51, -2.07], ["O", 3.03, 1.73, -0.1], ["W", -2.32, 2.11, 1.62], ["O", -0.64, 3.08, -1.76], ["W", -2.25, 1.96, -2.24]], "-1": [["W", -0.03, 1.59, 1.11], ["O", 1.37, 0.6, 1.74], ["O", -1.7, 0.92, 1.37], ["O", 0.12, 2.34, -0.5], ["O", -1.06, 0.42, -2.2], ["O", -1.13, -1.76, 1.79], ["O", 2.61, -0.92, -0.34], ["O", -2.58, -0.99, -0.39], ["O", 1.57, 0.8, -2.19], ["O", 0.02, -2.9, -0.46], ["O", 1.49, -2.12, 1.8], ["W", 0.07, 2.03, -2.62], ["W", -2.7, -0.75, 1.79], ["W", -2.53, -0.62, -2.11], ["W", 2.72, -0.78, 1.84], ["O", 1.21, -1.78, -2.63]]}}}, "notes": {"on all the methods": ["Charges from +5 to −1 were calculated, in a supercell of 64 atoms whose images lie 10.4 Å apart. There, at one mean-value k-point, away from Γ, VASP relaxed 101 defect structures with PBEsol, and then, with r²SCAN, the best at each charge that the defect held. A relaxation stops, often at its first step in the second functional, once it is predicted to gain under 4 meV more in the first or 8 meV in the second (16 after its first step), and that gain is counted. One that runs out of steps may have up to 50 meV left. The size correction (after Kumagai and Oba) uses a static permittivity of 10 to 61 by axis. Of the structures in PBEsol, 48 began from random places, at charges of +3, +2, +1 and −1, and 19 of these came to no usable end. Where PBEsol left other forms near the best there, the lowest few were relaxed in r²SCAN too. Last, nine in PBEsol began from the best structure of a nearby charge. That stage, with its finds carried to nearby charges, lowered the first supercell's own state by 0.79 eV at +3 and 0.17 eV at +1. Since the first supercell's size can decide between close structures, three more of them, at charges of +2 and −1, were relaxed in r²SCAN in a larger one too. No clearly lower state came of that. After all that, one more structure was supplied, since other runs of ours suggested a lower state or a further stable charge. At +1 there was one that we had reached by relaxations, at this charge or others, from a starting structure with the guest in a host atom's place and that atom beside it. That one was relaxed in r²SCAN in the first supercell and, if it was sound there, in the larger one, which decides. That lowered r²SCAN's own state by 0.36 eV at +1. Each form that we had reached so was also tried in PBEsol at any nearby charge where it seemed promising, and only the best were supplied.", "At a charge of +5 and +3 at least one starting structure didn't settle, or moved atoms too far out for this cell, and is left out.", "But for what was supplied, only its likeliest places and some random ones were calculated, so a lower one may have been missed.", "A guest that takes a host atom's site, and leaves that atom between the others, can count as this defect too, but the search often misses such forms. The values aren't compared with those of the two as separate defects, which may cost less.", "At a charge of +3 and +1 it has in effect taken one O's site in the first supercell, so the atom without a site is the host's.", "Only the nearest neighbours are listed, so longer bonds may be left out.", "Every value leaves out spin–orbit coupling, which in r²SCAN narrows the host's gap by 0.05 eV (2%).", "The host was relaxed with its symmetry kept. On a coarser k-mesh that both codes took, VASP's gap with the supercell's PAW files differs from our DFT code's in HSE06 by −0.182 eV (−5.9%), and in DD-RSH-CAM by −0.275 eV (−7.0%). The conduction-band bottom is set by our DFT code's gap, so depths below it from VASP's cells would change by as much against VASP's own.", "DD-RSH-CAM's share of exact exchange comes from the electronic permittivity in r²SCAN, and wasn't made self-consistent. Fitted to the screening in the random-phase approximation on r²SCAN's bands, its inverse range is 1.33 Å⁻¹.", "The search can still miss a lower structure. In 91 settled defects of a random sample, twelve further random starting structures at each charge that they held lowered the least energy at some Fermi level by over 0.1 eV in 11, in r²SCAN's first supercell. The median of those falls was 0.4 eV (17% of the gap), and the largest 1.9 eV. Counting unstable charges too, 27 of 424 states fell by over 0.1 eV. This record's values include no such further random structures.", "At a charge of +1, the stage with random starts replaced the search's earlier state, for a gain of under 0.5 eV. That earlier state didn't go on to any larger supercell or hybrid, where it could be the lower. ", "To scale any error here, 0.1 eV is 3.2% of this crystal's gap in HSE06. The tests and other runs of ours that the methods' notes cite mostly used earlier builds of the programs."], "on r²SCAN": ["Aligned by the mean electrostatic potential, HSE06's valence-band top lies 0.67 eV below r²SCAN's, and its conduction-band bottom 0.33 eV above r²SCAN's, whose gap is 2.10 eV with the supercell's settings. Unless it is said below, a deep level stays put while those edges move, so its depth changes by that edge's shift.", "With r²SCAN, VASP also relaxed the states that are stable or nearly so in a larger supercell, of 160 atoms whose images lie 13.9 Å apart, and corrected them likewise. That changed their energies by −0.13 eV at +3, +0.04 eV at +2, +0.05 eV at +1, −0.04 eV at 0 and −0.04 eV at −1. The results include those changes, while the structures are the first cell's. Any other charge takes the change of the nearest one that was repeated. Counting from the valence-band top, the first cell alone gave (+3/+1) at 1.31 eV; (+1/−1) at 1.95 eV.", "The level (+3/+1) takes more than one electron at once (negative U), and there the charge +2 lies 0.15 eV higher. The level (+1/−1) takes more than one electron at once (negative U), and there the charge 0 lies 0.76 eV higher.", "At a charge of −1, it has 1 W at 1.94 Å and 1 O at 2.29 Å. At a charge of +1, it has 2 W at 1.99 to 2.30 Å and 1 O at 2.31 Å, and one O atom has moved 1.9 Å away from it, and two O have formed a bond of 1.43 Å. At a charge of +3, it has 2 W at 2.06 to 2.09 Å, and one O atom has moved 2.4 Å away from it, and two O have formed a bond of 1.40 Å.", "From its element at 0 K, whatever else that would form, it costs 2.48 eV less.", "F₂ and O₂ are taken as no richer than at 1000 K and 1 bar, and all else is at 0 K. With the Fermi level less than 0.83 eV above the valence-band top its energy is below zero, so it would form until it had pushed the Fermi level back.", "In such a compound of W, HSE06's gap may be too wide as well as too narrow, and the levels' depths err with it. The edges' error also passes into the formation energies of charged states, and of those with a shallow or localised carrier.", "At a charge of +3, some of the holes are in a bond between the host's own O atoms. In r²SCAN the lowest such bond that we found in the perfect crystal, calculated likewise, has its own level (+2/0) 0.55 eV above the valence-band top. To move two of the defect's holes into one far away would cost 1.68 eV at +3. The perfect crystal wasn't tried with several such bonds, which may attract each other, so a level at which a second one forms may still be the host's.", "The chemical potentials rest on energies at 0 K in r²SCAN, by our DFT code, of the elements, the host and any competing phases, each relaxed within its symmetry and searched for lower magnetic states in small cells. Those phases were picked from lists of known and predicted crystals by earlier calculations and learned potentials' estimates, so one may have been missed. Unmeasured cells that seem to be only the host with a little of the guest weren't counted.", "The potentials depend on a compound of which our lists have no measured structure. If it isn't really so stable, the defect would usually cost less.", "Between the charges +3 and +1 this F's Bader charge changes by only 0.02 e, so the carriers that make that difference probably lie mostly on the host's atoms.", "Between the charges +1 and −1 this F's Bader charge changes by only 0.04 e, so the carriers that make that difference probably lie mostly on the host's atoms."], "on HSE06": ["Our DFT code then relaxed the perfect cell and six of the defect's structures in HSE06, on the same lattice. The perfect cell's atoms moved by up to 0.07 Å, which gained 0.28 eV, and the defect's structures were given the same moves beforehand. The valence-band top and the gap of 3.17 eV are HSE06's by our DFT code for the crystal's own cell, whose atoms were relaxed likewise, but on a k-mesh and with its symmetry kept. That widened the gap by 0.06 eV.", "At each structure's end our DFT code searched for a lower electronic state, with the net spin free. The atoms were held in that search, so it can miss a state that is lower only once they have moved. For the states that count it found none more than 0.03 eV lower.", "Last, this hybrid relaxed the defect straight from each supplied structure. At +1 that gave the state that counts, whose gain on relaxing is from there.", "With r²SCAN, VASP also relaxed the states that are stable or nearly so in a larger supercell, of 160 atoms whose images lie 13.9 Å apart, and corrected them likewise. That changed their energies by −0.13 eV at +3, +0.04 eV at +2, +0.05 eV at +1, −0.04 eV at 0 and −0.04 eV at −1. HSE06 wasn't run in that cell, and its energies at those charges are given the same changes. Any other charge takes the change of the nearest one that was repeated.", "As the Fermi level rises through the gap, the defect's charge goes from +3 to +1, then −1. (+3/+1) lies 1.49 eV above the valence-band top and 1.67 eV below the conduction-band bottom. It takes more than one electron at once (negative U), and there the charge +2 lies 0.16 eV higher. (+1/−1) lies 1.94 eV above the valence-band top and 1.22 eV below the conduction-band bottom. It takes more than one electron at once (negative U), and there the charge 0 lies 0.98 eV higher.", "Counting from the valence-band top, the study from r²SCAN's energies, in HSE06's gap of 3.10 eV on r²SCAN's structure, has (+3/+1) at 1.39 eV; (+1/−1) at 1.91 eV.", "At a charge of −1, it has 1 W at 1.93 Å and 2 O at 2.28 to 2.35 Å. At a charge of +1, it has 2 W at 1.97 to 2.30 Å and 1 O at 2.29 Å, and one O atom has moved 1.8 Å away from it, and two O have formed a bond of 1.42 Å. At a charge of +3, it has 2 W at 2.07 Å, and one O atom has moved 2.3 Å away from it, and two O have formed a bond of 1.39 Å.", "The defect's own relaxation in HSE06 gained 0.34 eV at +3, 0.10 eV at +2, 0.08 eV at +1, 0.06 eV at 0 and 0.06 eV at −1.", "In such a compound of W, HSE06's gap may be too wide as well as too narrow, and the levels' depths err with it.", "At a charge of +3, some of the holes are in a bond between the host's own O atoms. In HSE06 the lowest such bond that we found in the perfect crystal, calculated likewise, has its own level (+2/0) 0.67 eV above the valence-band top. To move two of the defect's holes into one far away would cost 1.65 eV at +3. The perfect crystal wasn't tried with several such bonds, which may attract each other, so a level at which a second one forms may still be the host's."], "on DD-RSH-CAM": ["Our DFT code then relaxed the perfect cell and six of the defect's structures in DD-RSH-CAM, on the same lattice. The perfect cell's atoms moved by up to 0.17 Å, which gained 1.22 eV, and the defect's structures were given the same moves beforehand. The valence-band top and the gap of 3.86 eV are DD-RSH-CAM's by our DFT code for the crystal's own cell, whose atoms were relaxed likewise, but on a k-mesh and with its symmetry kept. That narrowed the gap by 0.04 eV. DD-RSH-CAM's share of exact exchange falls from 100% at short range to 19% at long range, which is the inverse of the crystal's electronic permittivity, and is half way between at 0.4 Å. Where a band edge is made of d levels whose shell isn't full, DD-RSH-CAM's gap can be far too wide: by 1 to 3 eV in the monoxides from MnO to NiO (Liu et al., 2020, J. Phys.: Condens. Matter 32, 015502). In our tests it is 0.7 eV too wide in TiO₂, whose shell is empty, and in LiCoO₂, whose cobalt has no moment, it is 6.5 eV where HSE06 gives 4.2.", "At each structure's end our DFT code searched for a lower electronic state, with the net spin free. The atoms were held in that search, so it can miss a state that is lower only once they have moved. For the states that count it found none more than 0.03 eV lower.", "Last, this hybrid relaxed the defect straight from each supplied structure. At +1 that gave the state that counts, whose gain on relaxing is from there.", "With r²SCAN, VASP also relaxed the states that are stable or nearly so in a larger supercell, of 160 atoms whose images lie 13.9 Å apart, and corrected them likewise. That changed their energies by −0.13 eV at +3, +0.04 eV at +2, +0.05 eV at +1, −0.04 eV at 0 and −0.04 eV at −1. DD-RSH-CAM wasn't run in that cell, and its energies at those charges are given the same changes. Any other charge takes the change of the nearest one that was repeated.", "As the Fermi level rises through the gap, the defect's charge goes from +3 to +1, then −1. (+3/+1) lies 2.07 eV above the valence-band top and 1.79 eV below the conduction-band bottom. It takes more than one electron at once, but there the charge +2 lies 0.06 eV higher, so near that a negative U isn't shown. (+1/−1) lies 2.51 eV above the valence-band top and 1.35 eV below the conduction-band bottom. It takes more than one electron at once (negative U), and there the charge 0 lies 0.94 eV higher.", "Counting from the valence-band top, the study from r²SCAN's energies, in HSE06's gap of 3.1 eV, has (+3/+1) at 1.39 eV; (+1/−1) at 1.91 eV. That puts (+3/+1) 1.71 eV and (+1/−1) 1.20 eV below HSE06's conduction-band bottom.", "At a charge of −1, it has 1 W at 1.91 Å and 3 O at 2.30 to 2.33 Å. At a charge of +1, it has 2 W at 1.97 to 2.27 Å and 1 O at 2.27 Å, and one O atom has moved 1.8 Å away from it, and two O have formed a bond of 1.39 Å. At a charge of +3, it has 2 W at 2.05 Å, and one O atom has moved 2.2 Å away from it, and two O have formed a bond of 1.39 Å.", "The defect's own relaxation in DD-RSH-CAM gained 1.37 eV at +3, 0.47 eV at +2, 0.36 eV at +1, 0.21 eV at 0 and 0.22 eV at −1.", "At a charge of +3, some of the holes are in a bond between the host's own O atoms. In DD-RSH-CAM the lowest such bond that we found in the perfect crystal, calculated likewise, has its own level (+2/0) 1.24 eV above the valence-band top. To move two of the defect's holes into one far away would cost 1.67 eV at +3. The perfect crystal wasn't tried with several such bonds, which may attract each other, so a level at which a second one forms may still be the host's."]}, "run_times": ["HSE06 single point, with a search for lower states, in our DFT code (64 atoms): 358 s on 8 vCPUs (AMD EPYC).", "HSE06 relaxation, with a search for lower states, in our DFT code, 6 runs (64 to 65 atoms): 196 to 1,206 s each on 8 vCPUs (AMD EPYC, Intel Xeon).", "HSE06 band edges of the host in our DFT code (16 atoms): 20 s on 16 vCPUs (AMD EPYC).", "HSE06 relaxation of the host's own cell in our DFT code (16 atoms): 77 s on 8 vCPUs (AMD EPYC).", "HSE06 band edges of the host in our DFT code (16 atoms): 58 s on 8 vCPUs (Intel Xeon).", "DD-RSH-CAM single point, with a search for lower states, in our DFT code (64 atoms): 504 s on 8 vCPUs (AMD EPYC).", "DD-RSH-CAM relaxation, with a search for lower states, in our DFT code, 6 runs (64 to 65 atoms): 326 to 2,176 s each on 8 vCPUs (AMD EPYC, Intel Xeon).", "DD-RSH-CAM band edges of the host in our DFT code (16 atoms): 30 s on 16 vCPUs (AMD EPYC).", "DD-RSH-CAM relaxation of the host's own cell in our DFT code (16 atoms): 395 s on 8 vCPUs (Intel Xeon).", "DD-RSH-CAM band edges of the host in our DFT code (16 atoms): 154 s on 8 vCPUs (Intel Xeon).", "HSE06 relaxation, with a search for lower states, in our DFT code (65 atoms): 16 s on one H100.", "DD-RSH-CAM relaxation, with a search for lower states, in our DFT code (65 atoms): 26 s on one H100.", "HSE06 single point of a reference in our DFT code (2 atoms): 5 s on 8 vCPUs (AMD EPYC).", "r²SCAN single point, with a search for lower states, in our DFT code, 4 runs (64 to 65 atoms): 55 to 90 s each on 8 vCPUs (AMD EPYC, Intel Xeon).", "r²SCAN single point of a reference in our DFT code (2 atoms): 5 s on 8 vCPUs (AMD EPYC)."]}